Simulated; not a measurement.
{"formula": "PdAl6Ge2", "space_group": "P-62m", "property": "relaxed structure and formation energy", "method": {"name": "r²SCAN", "program": "dft", "known_error": "On alloys and other crystals with few anions or none in our tests, it missed measured formation enthalpies by 0.05 eV per atom and volumes by 1.5% on average. Its competing phases and elements may have used any of our builds. Put on one zero, their energies agreed within 0.13 meV per atom in nine of ten, but about one magnetic run in fifty ended in another state."}, "notes": ["A learned potential took the relaxation's first steps, and DFT finished it. No distortion of lower symmetry was looked for, except any that an order of spins or orbitals brings, so the crystal may be unstable against one.", "The hull is built from a list of measured and predicted phases of these elements, in the same method. Most of those were relaxed by a learned potential and then loosely by DFT, which in a few left the potential's cell as it was.", "In our tests the cohesive energies of 22 transition metals missed by 0.4 eV per atom on average, and a compound carries its elements' errors in proportion.", "The states at the Fermi level are averaged over about 0.1 eV.", "A label such as Al1 counts that element's sites, in the structure's order.", "The formation energy is relative to fcc Pd (ferromagnetic in r²SCAN, unlike the real metal; the moments lower that metal by about 10 meV per Pd atom), fcc Al and diamond Ge.", "Our list of phases has no other structure of this formula, so none was compared."], "structure": {"cell": {"a": 6.691, "c": 3.878}, "sites": [["Pd", "1a", 0, 0, 0], ["Al", "3f", 0.3868, 0, 0], ["Al", "3g", 0.7479, 0, 0.5], ["Ge", "2d", "1/3", "2/3", 0.5]], "relaxed_in": "r²SCAN", "before_relaxation": {"source": "a calculated one from the Alexandria database", "space_group": "P-62m", "cell": {"a": 6.684, "c": 4.003}, "sites": [["Pd", "1a", 0, 0, 0], ["Al", "3f", 0.3895, 0, 0], ["Al", "3g", 0.7506, 0, 0.5], ["Ge", "2d", "1/3", "2/3", 0.5]]}}, "values": {"formation_energy_eV_per_atom": -0.128, "energy_above_hull_meV_per_atom": 96, "cohesive_energy_eV_per_atom": 3.84, "band_gap_eV": 0.0, "states_at_fermi_level_per_eV_per_atom": 0.35, "unenhanced_sommerfeld_coefficient_mJ_per_K2_per_mol_of_atoms": 0.82, "density_g_per_cm3": 4.57, "volume_Å3_per_atom": 16.7, "magnetic_order": "none", "dimensions_of_bonding": 3, "is_polar": false, "nearest_neighbours_Å": {"Al–Ge": 2.55, "Pd–Al": 2.57}, "neighbours": {"Pd": "9 Al (6 at 2.57 and 3 at 2.59 Å) [tricapped trigonal prism]", "Al1": "1 Pd at 2.59 Å, 4 Ge at 2.84 Å and 6 Al (4 at 2.99 and 2 at 3.10 Å)", "Al2": "2 Ge at 2.55 Å, 2 Pd at 2.57 Å and 8 Al (2 at 2.92, 4 at 2.99 and 2 at 3.10 Å)", "Ge": "9 Al (3 at 2.55 and 6 at 2.84 Å)"}, "shortest_distances_of_other_pairs_Å": {"Ge–Ge": 3.86, "Pd–Pd": 3.88}, "lowest_mixture_of_other_formulas": [{"formula": "Pd8Al21", "space_group": "I4_1/a", "share_of_atoms": 0.403, "formation_energy_eV_per_atom": -0.556, "structure_is_from": "the Materials Project"}, {"formula": "Al", "share_of_atoms": 0.375}, {"formula": "Ge", "share_of_atoms": 0.222}], "energy_above_that_mixture_meV_per_atom": 96}, "notes_on_the_results": {"notes": ["No moments survive from a start with parallel spins."]}, "run_times": {"relaxation_and_ground_state": ["The learned potential PET-MAD, first guess at the structure, which DFT may not use (9 atoms): 8 s on 4 vCPUs (AMD EPYC).", "r²SCAN single point, 4 runs (9 atoms): from 13 s (243 k-points, light settings) to 32 s (832 k-points) on 4 vCPUs (Intel Xeon), summing to 84 s.", "r²SCAN relaxation (9 atoms, 360 k-points, 6 steps): 22 s on 4 vCPUs (Intel Xeon).", "r²SCAN relaxation (9 atoms, 832 k-points, 6 steps): 14 s on 16 vCPUs (Intel Xeon).", "r²SCAN single point with band energies (9 atoms, 360 k-points, bands at 144 k-points): 14 s on 16 vCPUs (Intel Xeon).", "Together these used 15 vCPU-minutes."]}}